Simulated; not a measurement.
{"property": "capture of carriers at a defect's level", "host": "bulk hexagonal BN", "formula": "BN", "space_group": "P6_3/mmc", "defect": "a vacancy of B", "symbol": "v_B", "level": "(-1/-2)", "series": ["Capture at the levels of v_B in bulk hexagonal BN", "Capture at the (-1/-2) level of v_B in bulk hexagonal BN, alone and with a neighbouring defect", "Capture at the (-1/-2) level of defects on a site of B in bulk hexagonal BN", "Capture at the (-1/-2) level of a vacancy on a cation's site, in several hosts"], "method": "Every value is calculated by DFT, and not measured, in our plane-wave PAW DFT code. Each is under its method's name: the screened hybrid HSE06; DD-r²SCAN, which is r²SCAN with a share of 1/ε∞ = 0.262 of unscreened exact exchange; the middle-range hybrid HISS; or plain r²SCAN, whose gap is too narrow. The cell has 168 sites, on the measured lattice (Wyckoff, Crystal Structures, volume 1, 1963), with one mean-value k-point and smooth cutoffs centred on 480 eV (HSE06 and HISS) and 510 eV (DD-r²SCAN and r²SCAN). Each charge's start came from a search of many sites, shapes and spins in r²SCAN and HSE06, on an earlier build. HSE06 relaxed those starts. To find two states that a downhill path joins, one charge's structure is then given the other charge and relaxed. Each method relaxed both states at those spins, and followed each along the line through the minima, with closed shells kept unpolarised. Lower electronic states were searched for at both minima's structures, and not at the other points. The points take a looser SCF tolerance than the default, which moved a test's energy by under 0.2 meV. Where the carrier leaves its orbital on the defect, the difference of the two curves is extended as a straight line. Levels have Kumagai and Oba's correction (Phys. Rev. B 89, 195205), and count from that method's own band edges. The ions beyond the cell are added, as a second vibration that a point charge displaces, to the relaxation energies, Huang–Rhys factors, light, barriers and cross-sections. Cross-sections follow Alkauskas, Yan and Van de Walle (Phys. Rev. B 90, 075202), on each method's anharmonic curves. All take HSE06's electron–phonon coupling with the bands within 26 meV of the edge, uncorrected for the cell's charge, and a point charge's Sommerfeld factor at HSE06's harmonic mean mass. That analysis is by our own code. There is no spin–orbit coupling, dispersion term, vibrational entropy or narrowing of the gap by vibrations.", "lab_check": {"result": "This kind missed most of the marks that were set before it was compared with measurements. Only its levels passed. The figures are HSE06's, mostly for Si, Ge and GaN, and no gate oxide or silicon nitride was checked.", "levels": "Passed in HSE06 and DD-r²SCAN, and missed in the other two. 55 of 57 were found, and missed by 0.13 eV on average (10% of the gap), and by up to 0.67. DD-r²SCAN's missed by 0.13, HISS's by 0.18 and r²SCAN's by 0.28. Differences within a host missed by 0.14 eV, which is 90% of their mean size, though those over 0.2 eV had the right sign in 93% of pairs. The only three in oxides (Ga₂O₃ and ZnO) were all about 0.4 eV too shallow (34 to 71% of their depth). HSE06's gaps of GaN and AlN are 8% too narrow, and the other hybrids' 5 to 16% too wide. Oxides' gaps may be further off.", "relaxation_energies": "Missed. 20 were too large by 0.17 eV on average (53% of the measured mean), as an offset and not a factor, and the other hybrids' were larger still. In GaN about 0.07 eV of that comes from how the measured ones are defined. Changes within a host were good to 28%, and those over 0.1 eV had the right sign in 96% of pairs. Ten phonon energies were 37% too low, largely as they leave out the ions beyond the cell.", "light": "Missed. All 16 energies were too low, by 0.45 eV on average (17%; DD-r²SCAN's missed by 12% and HISS's by 11%) and by up to 1.3 in ZnO, though changes over 0.2 eV within a host all had the right sign. Ten widths in GaN were within 11% on average, but their order was unreliable.", "cross_sections": "Missed badly. 30 of 44 got a value. The 16 that release under three times their relaxation energy were off by a median factor of 10, and by up to 10⁵. The other 14 were off by a median factor of about 6,000, and by up to 10¹⁰ or more, nearly all too low, as were all 7 at attractive centres.", "barriers": "Missed. The cross-sections' own had a value for only 11, which missed by 0.02 eV on average, or as much as their size. Of the 16 classical barriers on the curves, 8 were under 0.1 eV, and the rest were 0.12 to 2.3 eV. So a high barrier or a small cross-section here doesn't show that the real capture is slow."}, "known_error": "A random sample, of 69 levels of 25 defects, was repeated in HSE06 in a cell about twice as large, at one k-point. In gaps over 2 eV the levels moved by 0.3% of the gap on average, the relaxation energies by 1.5% of their mean and the barriers by 5% of theirs. In narrower gaps those were 1.3%, 7% and 27%, the last mostly in a few cases. Cross-sections typically moved under twofold, but at worst by over 10⁵ (in Ge). By the later, fuller set of those repeats, about one in nine distances between the minima, and one in seven Huang–Rhys factors, moved by 10% or more. Searching 26 crossings in all coordinates changed their barriers by about 20% of their mean, and lowered 5 by over 0.1 eV. In a small cell, VASP's HSE06 repeated 172 sums of the two relaxation energies to 0.3% of their mean in the wider gaps, and to 0.5% in the narrower. In one more it ended in another electronic state, and was 55% higher. A barrier that rests on an extended curve is rough. Searching 61 defects again, with three times the random moves, found a lower state at 7 of their 183 stable charges (4%).", "definitions": "Q is the mass-weighted distance along the straight line from the higher charge's minimum (x = 0) to the lower's (x = 1). A charge's relaxation energy is its energy at the other's structure above its own minimum. Its phonon energy is from the cell's curvature along Q about that minimum, and its Huang–Rhys factor counts the phonons in its relaxation. A barrier on the curves is the least classical energy at which the two states meet, with the carrier at its band's edge. Tunnelling or a crossing off the line can make a real activation energy far lower, and a repulsive centre's field adds to it. Marcus's is (released − λ)²/4λ, for the mean relaxation energy λ, where the two are within twofold. A capture is inverted if it releases more than the final charge's relaxation energy. Light's energies are vertical ones, between the level and that band's edge. They're given where they lie in the gap and both charges keep the carrier on the defect, and don't show that it glows. A width is at half height, for a Gaussian. It takes one vibration along the line for all those in the cell, and so is narrower than they would give wherever soft and stiff ones both take part. A cross-section is for direct capture by many phonons alone, into one final structure, and is the coefficient over √(3kT/m), with the density-of-states mass. It leaves out capture through excited or hydrogen-like states, other vibrations, Auger capture and light, so a real one can be far larger. The carrier is taken to be in its band, though many oxides trap holes by themselves. A host's atom between the sites, with an empty site beside it, has sometimes just swung aside by about 1 Å, with its bonds whole. A small v is a vacancy.", "notes_with_values_in_HSE06_unless_they_name_another_method": ["Some of these results are doubtful; see the notes after them."], "band_gap_eV": {"HSE06": 5.54, "DD-r²SCAN": 6.74, "HISS": 6.26, "r²SCAN": 4.79}, "level_above_valence_band_eV": {"HSE06": 3.88, "DD-r²SCAN": 4.69, "HISS": 4.47, "r²SCAN": 3.41}, "distance_between_the_minima_u½Å": {"HSE06": 5.57, "DD-r²SCAN": 5.56, "HISS": 5.61, "r²SCAN": 5.54}, "longest_move_of_an_atom_Å": {"HSE06": 1.01, "DD-r²SCAN": 1.01, "HISS": 1.01, "r²SCAN": 1.01}, "part_of_each_relaxation_energy_from_ions_beyond_the_cell_eV": 0.12, "states": [{"charge": -1, "net_spin_μB": 2, "structure_in_HSE06": "A 3-fold site of B is empty.", "relaxation_energy_eV": {"HSE06": 1.36, "DD-r²SCAN": 1.49, "HISS": 1.45, "r²SCAN": 1.33}, "phonon_energy_meV": {"HSE06": 28, "DD-r²SCAN": 29, "HISS": 29, "r²SCAN": 28}, "Huang_Rhys_factor": {"HSE06": 45.0, "DD-r²SCAN": 48.0, "HISS": 47.0, "r²SCAN": 44.0}}, {"charge": -2, "net_spin_μB": 1, "structure_in_HSE06": "One N lies between the sites, with 3 B at 1.43 to 1.61 Å. A 3-fold site of N is empty, 1.04 Å from the N. A 3-fold site of B is empty, 2.00 Å from the N. The two empty sites are 1.45 Å apart.", "relaxation_energy_eV": {"HSE06": 0.91, "DD-r²SCAN": 0.82, "HISS": 0.86, "r²SCAN": 0.77}, "phonon_energy_meV": {"HSE06": 82, "DD-r²SCAN": 81, "HISS": 82, "r²SCAN": 79}, "Huang_Rhys_factor": {"HSE06": 10.0, "DD-r²SCAN": 9.4, "HISS": 9.6, "r²SCAN": 8.9}}], "electron_capture": {"reaction": "v_B(-1) + e⁻ → v_B(-2)", "centre": "repulsive", "energy_released_eV": {"HSE06": 1.67, "DD-r²SCAN": 2.05, "HISS": 1.79, "r²SCAN": 1.38}, "barrier_on_the_curves_eV": {"HSE06": "not found, as the level stops moving", "DD-r²SCAN": "not found, as the level stops moving", "HISS": "not found, as the level stops moving", "r²SCAN": "not found, as the level stops moving"}, "Marcus's_barrier_eV": {"HSE06": 0.06, "DD-r²SCAN": 0.17, "HISS": 0.09, "r²SCAN": 0.03}, "emitted_light_eV": {"HSE06": 0.76, "DD-r²SCAN": 1.22, "HISS": 0.93, "r²SCAN": 0.61}, "absorbed_light_that_frees_the_carrier_eV": {"HSE06": 3.03, "DD-r²SCAN": 3.53, "HISS": 3.25, "r²SCAN": 2.7}, "no_cross_section": "The curves give none."}, "hole_capture": {"reaction": "v_B(-2) + h⁺ → v_B(-1)", "centre": "attractive", "energy_released_eV": {"HSE06": 3.88, "DD-r²SCAN": 4.69, "HISS": 4.47, "r²SCAN": 3.41}, "barrier_on_the_curves_eV": {"HSE06": "over 2.5", "DD-r²SCAN": "over 2.5", "HISS": "over 2.5", "r²SCAN": "over 2.5"}, "Marcus's_barrier_eV": {"HSE06": 1.66, "DD-r²SCAN": "over 2.5", "HISS": 2.37, "r²SCAN": 1.33}, "emitted_light_eV": {"HSE06": 2.51, "DD-r²SCAN": 3.2, "HISS": 3.01, "r²SCAN": 2.08}, "its_width_at_0_K_eV": {"HSE06": 0.39, "DD-r²SCAN": 0.39, "HISS": 0.38, "r²SCAN": 0.38}, "absorbed_light_that_frees_the_carrier_eV": {"HSE06": 4.78, "DD-r²SCAN": 5.51, "HISS": 5.33, "r²SCAN": 4.18}, "doubts_on_the_cross_section": "An attractive centre often captures much faster through its hydrogen-like states.", "direct_multiphonon_cross_section_at_300_K_cm²": {"HSE06": 2.1e-24, "DD-r²SCAN": "under 1e-24", "HISS": "under 1e-24", "r²SCAN": 1.6e-21}, "in_HSE06": {"coupling_eV_per_u½Å": 0.046, "coupling_taken_at": "v_B(-1)", "Sommerfeld_factor_at_300_K": 73.0, "coefficient_at_300_K_cm³_per_s": 1.5e-17, "cross_section_cm²": {"150 K": 3.8e-24, "450 K": 1.7e-24}, "its_activation_energy_near_300_K_eV": -0.02}}, "agreement_between_methods": {"the_level_lies": {"in the gap's upper half": "HSE06, DD-r²SCAN, HISS and r²SCAN"}, "the_electron's_capture_is": {"inverted": "HSE06, DD-r²SCAN, HISS and r²SCAN"}, "the_hole's_capture_is": {"inverted": "HSE06, DD-r²SCAN, HISS and r²SCAN"}, "range_of_λ_among_the_hybrids_as_percent_of_its_mean": 2}, "atoms_in_HSE06": {"orbital_that_takes_the_carrier": "By Löwdin's projections at x = 0.44 and one k-point, which can make like atoms differ, it has 55% on N3 (mostly p), 13% on N2 (mostly p) and 13% on N1 (mostly p), and 1% on the half of the atoms that is furthest from the defect.", "bonds_and_near_distances_that_change_most_Å_from_-1_to_-2": ["B3–N3 3.305 → 1.614", "N3–N1 2.641 → 2.968", "N3–N2 2.641 → 2.968", "B3–N6 1.448 → 1.553", "N5–B3 1.448 → 1.553", "N2–N1 2.642 → 2.538", "B3–N4 1.442 → 1.538", "B2–N3 1.398 → 1.433", "B1–N3 1.398 → 1.433"], "shortest_distances_between_a_vacancy's_neighbours_Å": ["N–N 2.64 → 2.54 (2.50 in the perfect crystal)", "N–N 2.64 → 2.97 (2.50 in the perfect crystal)", "N–N 2.64 → 2.97 (2.50 in the perfect crystal)"], "columns": "atom | place at x = 0, in Å from the defect's middle | move to x = 1, in Å | moments at x = 0 and 1, in μB | Bader charges likewise", "nearest_atoms": ["N1 | 1.32 0.74 0.00 | -0.05 0.01 0.02 | 0.54 0.41 | -1.79 -1.89", "N2 | -1.32 0.74 0.00 | 0.05 0.01 0.01 | 0.54 0.41 | -1.79 -1.89", "N3 | 0.00 -1.54 0.00 | 0.00 -0.19 -0.99 | 0.55 0.00 | -1.79 -2.25", "B1 | 1.25 -2.17 0.00 | -0.03 -0.07 -0.42 | 0.03 0.00 | 2.28 2.29", "B2 | -1.25 -2.17 0.00 | 0.04 -0.07 -0.43 | 0.03 0.00 | 2.28 2.29", "N4 | 0.00 0.00 -3.32 | 0.00 0.02 0.31 | 0.00 0.00 | -2.28 -2.26", "B3 | 0.00 -1.44 -3.30 | 0.00 -0.02 0.72 | 0.00 0.00 | 2.29 2.28", "N5 | -1.25 -2.17 -3.32 | -0.02 0.00 0.20 | 0.00 0.00 | -2.29 -2.26", "N6 | 1.25 -2.17 -3.32 | 0.02 0.00 0.20 | 0.00 0.00 | -2.29 -2.26"]}, "curves_in_HSE06": {"columns": "x | Q in u½Å | the cell's energy in eV above its own minimum, of v_B(-1) | of v_B(-2). Brackets mark a point that the curve leaves out, as one charge's electrons are changing their state there or before it, and a dash one that wasn't obtained.", "points": ["-0.82 | -4.59 | 2.615 | –", "-0.62 | -3.47 | 1.420 | –", "-0.43 | -2.37 | 0.624 | –", "-0.22 | -1.25 | 0.162 | (0.949)", "0.00 | 0.00 | 0.000 | 0.786", "0.11 | 0.62 | 0.035 | 0.739", "0.22 | 1.24 | 0.134 | 0.720", "0.33 | 1.86 | 0.286 | 0.714", "0.44 | 2.48 | 0.476 | 0.699", "0.56 | 3.10 | 0.682 | 0.650", "0.67 | 3.71 | 0.871 | 0.543", "0.78 | 4.33 | 1.010 | 0.361", "0.89 | 4.95 | 1.099 | 0.136", "1.00 | 5.57 | 1.245 | 0.000", "1.13 | 6.27 | 1.934 | 0.426", "1.15 | 6.38 | 2.152 | 0.609", "1.20 | 6.70 | 3.084 | 1.451", "1.25 | 6.96 | 4.371 | 2.676"]}, "host_crystal": {"primitive_cell_Å": ["2.5040 0.0000 0.0000", "-1.2520 2.1685 0.0000", "0.0000 0.0000 6.6610"], "supercell_matrix": [[-2, 3, -1], [-2, 3, 1], [5, 3, -1]], "nearest_image_Å": 12.8, "means_over_directions_in_r²SCAN": {"optical_permittivity": 3.82, "static_permittivity": 5.16, "mean_longitudinal_optical_phonon_meV": 189}, "masses_of_one_band_and_valley_in_HSE06": {"electron": {"density_of_states": 1.2, "harmonic_mean": 0.63}, "hole": {"density_of_states": 2.4, "harmonic_mean": 1.3}}}, "notes_on_the_results": {"notes_with_values_in_HSE06_unless_they_name_another_method": ["In HSE06, DD-r²SCAN, HISS and r²SCAN the level stops moving along the line before it reaches the conduction band. An excited state, which an extended curve may follow, or other motions could still take it there, so this doesn't show that electrons are captured slowly.", "In HSE06, DD-r²SCAN, HISS and r²SCAN an atom moves by over 0.6 Å, so one straight vibration describes the change only roughly.", "In DD-r²SCAN and r²SCAN the carrier changes its orbital on the defect between the minima. The curves keep to one orbital, so barriers beyond that change are less sure.", "In HISS the carrier moves to other atoms on the way to the valence band, and the curves follow it. Its first orbital might give a lower barrier."]}, "run_times": ["HSE06 relaxation and search for lower electronic states in our DFT code, 3 runs (167 atoms): 16 to 20 s each on one H100.", "HSE06 in our DFT code: both charges' relaxations, the points of both curves, and the searches for lower electronic states (167 atoms): 192 s on one H100.", "HSE06 relaxation of the perfect supercell, and band edges in the primitive cell, in our DFT code (168 atoms): 11 s on one H200.", "HSE06 electron–phonon couplings with the band edges in our DFT code (167 atoms): 172 s on one H100.", "DD-r²SCAN in our DFT code: both charges' relaxations, the points of both curves, and the searches for lower electronic states (167 atoms): 220 s on one H100.", "DD-r²SCAN relaxation of the perfect supercell, and band edges in the primitive cell, in our DFT code (168 atoms): 18 s on one H200.", "HISS in our DFT code: both charges' relaxations, the points of both curves, and the searches for lower electronic states (167 atoms): 265 s on one H100.", "HISS relaxation of the perfect supercell, and band edges in the primitive cell, in our DFT code (168 atoms): 29 s on one H100.", "r²SCAN in our DFT code: both charges' relaxations, the points of both curves, and the searches for lower electronic states (167 atoms): 740 s on 32 vCPUs (AMD EPYC 9755).", "r²SCAN relaxation of the perfect supercell, and band edges in the primitive cell, in our DFT code (168 atoms): 11 s on 32 vCPUs (AMD EPYC)."]}